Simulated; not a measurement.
{"formula": "La3Rh2Ga3", "space_group": "C2/m", "property": "plasma frequency and Fermi velocity", "method": {"name": "r²SCAN", "program": "The DFT code and BoltzTraP2 26.3.1", "known_error": "In our tests on 28 metals, its plasma frequencies missed the measured ones by 13% in the median and were mostly too high, most of all in the magnets Fe and FeSn, at 1.7 and 2.6 times the measured."}, "notes": ["BoltzTraP2 interpolated the bands from 2434 irreducible k-points. The sums over the Fermi surface are at 300 K, without spin–orbit coupling. The plasma frequency is Drude's, unscreened. All electrons are taken to have one mean free path λ, which isn't calculated. Correlations that make electrons heavier are left out."], "values": {"plasma_frequency_eV": 2.85, "rms_fermi_velocity_1e5_m_per_s": 4.01, "resistivity_times_mean_free_path_1e-16_ohm_m2": 25.7, "lowest_plasma_frequency_eV": 2.43, "highest_plasma_frequency_eV": 3.32, "resistivity_times_mean_free_path_along_best_axis_1e-16_ohm_m2": 19.7, "resistivity_times_mean_free_path_along_worst_axis_1e-16_ohm_m2": 35.5}, "structure": {"cell": {"a": 16.353, "b": 4.519, "c": 5.19, "beta": 99.94}, "sites": [["La", "2a", 0, 0, 0], ["La", "4i", 0.16, 0, 0.5732], ["Rh", "4i", 0.2103, 0, 0.102], ["Ga", "2d", 0, 0.5, 0.5], ["Ga", "4i", 0.3564, 0, 0.9446]], "relaxed_in": "r²SCAN", "starting_structure": "a calculated one from the Alexandria database"}, "ground_state": {"method": "r²SCAN", "program": "dft", "energy_above_hull_meV_per_atom": 48, "magnetic_order": "none"}, "notes_on_the_results": {"notes": ["The plasma frequency is 3.32 eV at 18° from a, 2.73 at 18° from the normal to the ab plane and 2.43 along b, with a root mean square of 2.85. On their own k-mesh, these sums have 0.46 states per eV and atom at the Fermi level.", "The resistivity times λ is 19.7 × 10⁻¹⁶ Ω m² at 5° from [10−1], 26.5 at 22° from the normal to the ab plane and 35.5 along b, with a harmonic mean of 25.7."]}, "run_times": {"this_property": ["r²SCAN single point with band energies, 8 runs (8 atoms, 240 k-points): from 13 s (bands at 112 k-points) to 38 s (bands at 1,217 k-points) on 16 vCPUs, summing to 3.4 min.", "BoltzTraP2, band interpolation and Boltzmann transport, 4 runs (8 atoms): from 3 s (5 bands, 112 irreducible k-points) to 32 s (6 bands, 2,434 irreducible k-points) on 4 vCPUs (AMD EPYC), summing to 45 s.", "Together these used 57 vCPU-minutes."]}}